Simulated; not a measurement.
{"formula": "Zr(HPO4)2·H2O", "space_group": "P2_1/c", "property": "point defect", "of": {"defect": "F on O's site", "site": ["O", "4e", 0.2642, 0.7258, 0.766]}, "method": {"name": "r²SCAN+rVV10 supercell at one k-point, searched from several starting structures in PBEsol, corrected for its size, and set against HSE06's band edges", "program": "VASP 6.6.1, with our DFT code for the band edges and the permittivity, and pydefect 0.10.1 for the correction"}, "notes": ["Only the nearest neighbours are listed, so longer bonds may be left out.", "The remaining notes are on the crystal's structure and ground state.", "The gap in r²SCAN+rVV10 is typically 20 to 30% too narrow, by our tests."], "caution": "Some of these results are doubtful; see the notes after them.", "structure": {"cell": {"a": 8.9, "b": 5.168, "c": 16.02, "beta": 111.43}, "sites": [["Zr", "4e", 0.24, 0.2455, 0.487], ["H", "4e", 0.1635, 0.0747, 0.2412], ["H", "4e", 0.2012, 0.6153, 0.2521], ["H", "4e", 0.3114, 0.7207, 0.831], ["H", "4e", 0.4251, 0.7374, 0.7307], ["P", "4e", -0.0044, 0.7452, 0.3827], ["P", "4e", 0.4718, 0.7393, 0.6067], ["O", "4e", 0.0504, 0.0251, 0.4017], ["O", "4e", 0.1025, 0.238, 0.2211], ["O", "4e", 0.1149, 0.1637, 0.0686], ["O", "4e", 0.1405, 0.5631, 0.406], ["O", "4e", 0.2642, 0.7258, 0.766], ["O", "4e", 0.3274, 0.5835, 0.0625], ["O", "4e", 0.3785, 0.1633, 0.4091], ["O", "4e", 0.4324, 0.038, 0.0723], ["O", "4e", 0.482, 0.2466, 0.7896]], "relaxed_in": "r²SCAN+rVV10", "starting_structure": "a calculated one from the Materials Project"}, "values": {"stable_charges": null, "transition_levels": null, "formation_energy_with_fermi_level_at_valence_band_top_eV": null, "formation_energy_with_fermi_level_in_mid_gap_eV": null}, "ground_state": {"method": "r²SCAN+rVV10", "program": "our DFT code", "energy_above_hull_meV_per_atom": 0, "magnetic_order": "none"}, "notes_on_the_results": {"notes": ["The perfect crystal gains by a distortion that a defect or a carrier set off in another calculation, so it is probably unstable at 0 K, and these numbers are for the undistorted form.", "Charges from +1 to −1 were calculated, in a supercell of 128 atoms whose images lie 10.3 Å apart. There, at one mean-value k-point, away from Γ, VASP relaxed twelve defect structures with PBEsol, and then, with r²SCAN+rVV10, the best at each charge that the defect held. A relaxation stops, often at its first step in the second functional, once it is predicted to gain under 4 meV more in the first or 8 meV in the second, and that gain is counted. One that runs out of steps may have up to 50 meV left. The size correction (after Kumagai and Oba) uses a static permittivity of 5.5 to 8.4 by axis. Of three sites it is on the one that is lowest at a charge of +1, by 0.22 and 0.29 eV in PBEsol. Its other charges were started only there, and on another site its levels may differ. Of the nine sites that O has, only three were calculated.", "The band edges are HSE06's, by our DFT code, 6.8 eV apart. Aligned by the mean electrostatic potential, HSE06's valence-band top lies 0.84 eV below r²SCAN+rVV10's, and its conduction-band bottom 0.43 eV above r²SCAN+rVV10's, whose gap is 5.56 eV with the supercell's settings. Unless it is said below, a deep level stays put while those edges move, so its depth changes by that edge's shift.", "The defect's levels aren't settled, since at a charge of −1 a run didn't finish or didn't settle.", "The study goes on without counting those runs of the defect, so none of the numbers below is settled. As the Fermi level rises through the gap, the defect's charge goes from +1 to −1. (+1/−1) lies 4.11 eV above the valence-band top and 2.72 eV below the conduction-band bottom. It takes more than one electron at once (negative U), and there the charge 0 lies 1.70 eV higher. A missing state could only deepen the donor level.", "At a charge of +1, it has 2 H at 1.17 to 1.30 Å, where O had 2 H at 0.97 Å, and lies 1.0 Å off the site, and 2 H atoms have moved 1.2 to 1.4 Å off their sites. At a charge of −1, it has 1 H at 1.10 Å, where O had 2 H at 0.97 Å (of which 2 H are now 2.03 to 2.50 Å away), and lies 1.0 Å off the site, and 4 H atoms have moved 0.8 to 1.0 Å off their sites.", "Formation energy, not settled: 1.22 eV with the Fermi level in mid-gap (−2.19 eV at the valence-band top and −0.81 eV at the conduction-band bottom), under the conditions of growth that favour the defect most, with chemical potentials, counted from the elements at 0 K, of −2.94 eV for F and −1.89 eV for O, in equilibrium with H₂ gas at 1000 K and 1 bar, solid ZrF₄ from the Materials Project, solid (H₃PO₄)₂·H₂O from the Materials Project and solid ZrP₂O₆F₂ from OQMD. Where the energy is below zero, the defect would form until it had moved the Fermi level.", "At a charge of +1 and −1 at least one starting structure didn't settle, or rearranged the whole cell, and is left out.", "The remaining notes are on the crystal's structure and ground state.", "Learned potentials relaxed some other structures of this formula and put them higher, and DFT didn't calculate them, so one may still be lower."], "on_the_method": {"known_error": "Twenty donors' levels were 0.15 eV from measured ones on average, but the seven deeper than 0.1 eV were 0.4 off and the worst 1.4; formation energies were 0.5 eV off for Schottky and Frenkel pairs, nearly all in halides, and a like calculation of neutral oxygen vacancies was 0.8 eV off."}}, "run_times": {"this_property": ["Our DFT code, r²SCAN single point, 2 runs (64 atoms): 8 s (18 k-points) and 14 s (60 k-points) on 16 vCPUs (AMD EPYC).", "Our DFT code, r²SCAN single point with band energies, 3 runs (64 atoms): from 18 s (32 k-points, bands at 4 k-points) to 28 s (18 k-points, bands at 43 k-points) on 16 vCPUs, summing to 67 s.", "Our DFT code, HSE06 single point with band energies (64 atoms, 8 k-points, bands at 1 k-point): 7.8 min on 16 vCPUs (Intel Xeon).", "Our DFT code, r²SCAN DFPT Γ-point phonons, permittivity and Born charges with their ground state (64 atoms, 18 k-points, further k-points of its own for the field's response): 2.4 min on 16 vCPUs (AMD EPYC).", "pydefect, finite-size charge corrections, 12 runs: 2 to 3 s each on 4 vCPUs (AMD EPYC), summing to 31 s.", "Its runs, timed or not, include those on the perfect crystal, and any on an element, but not those behind its hull of competing phases."]}}